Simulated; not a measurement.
{"formula": "Y2Mg3Ru2", "space_group": "C2/m", "property": "optical response and colour of a metal", "method": {"name": "r²SCAN", "program": "dft", "known_error": "In our tests on 21 metals, its reflectance near 633 nm missed the measured one by 4 percentage points in the median, but by 19 to 28 in copper, TiN and AuAl₂, and in an earlier test by 38 in VN."}, "notes": ["The spectrum is that of independent particles, without local fields or spin–orbit coupling. The free electrons' damping isn't calculated, but taken as 0.1 eV. The transitions between bands are smeared by 0.1 eV, and their lifetimes, which would smooth peaks and dips, are left out.", "A reflectance is a flat surface's at normal incidence, and the colour is that of its mirror reflection in daylight. They and ε are means over polarisations. The film is free-standing and has that mean ε, and the sunlight is AM1.5G. The sphere is far smaller than the wavelength, and a value for a range is a mean over photon energy.", "The lowest plasmon is taken as the first energy at which ε₁ rises through zero with an ε₂ under 2, or under 5 if that zero is sharp. The strongest peak of energy loss can lie far higher. Over 8 eV ε₁ often grazes zero, so the plasmon can be many eV wide, and another zero could have counted. Its energy hasn't been tested against measurement."], "values": {"unscreened_plasma_energy_of_free_electrons_eV": 3.01, "least_unscreened_plasma_energy_over_polarisations_eV": 2.71, "polarisation_of_plasmon_and_onset": "in the direction in which the crystal conducts best", "lowest_plasmon_eV": 11.59, "interband_onset_eV": null, "reflectance_percent": {"450 nm": 58, "550 nm": 55, "633 nm": 58, "650 nm": 58}, "permittivity_at_633_nm": {"ε1": -3.1, "ε2": 20}, "interband_ε2": {"0.5 eV": 48, "0.75 eV": 49, "1 eV": 41, "1.25 eV": 33, "1.5 eV": 27, "2 eV": 20, "3 eV": 13, "5 eV": 5.7}, "plasmonic_quality_−ε1/ε2_at_633_nm": 0.15, "colour_CIELAB": {"L*": 80, "a*": 2, "b*": -1, "C*": 2}, "sunlight_absorbed_by_an_opaque_piece_percent": 40, "daylight_through_a_10_nm_film_percent": 24, "width_of_hyperbolic_range_eV": 0.0, "absorption_of_a_small_sphere_in_water_um2_per_um3": {"400 to 700 nm": 16, "700 to 1350 nm": 4.8}, "mean_interband_ε2_from_800_to_2500_nm": 40}, "structure": {"cell": {"a": 10.114, "b": 4.39, "c": 6.971, "beta": 99.37}, "sites": [["Y", "4i", 0.3702, 0, 0.6314], ["Mg", "2a", 0, 0, 0], ["Mg", "4i", 0.3176, 0, 0.1402], ["Ru", "4i", 0.0795, 0, 0.6472]], "relaxed_in": "r²SCAN", "starting_structure": "a calculated one from the Open Quantum Materials Database"}, "ground_state": {"method": "r²SCAN", "program": "dft", "energy_above_hull_meV_per_atom": 19, "magnetic_order": "none"}, "notes_on_the_results": {"notes": ["The free electrons' plasma energy is 3.01 eV (3.2 along b, 3.1 at 21° from c and 2.7 at 12° from a). The plasmon is given for light polarised in the direction in which the crystal conducts best. That polarisation's ε₁ first rises through zero at 0.51 eV, but with an ε₂ of 47 that is too damped to count as a plasmon. The lowest zero that is sharp, or has little loss, is the plasmon at 11.59 eV.", "For light polarised in the direction in which the crystal conducts best, the ε₂ of the transitions between bands is already over 1 at 0.3 eV, the lowest energy that is looked at, so no onset is given. A clear window, in which it stays under 1 just above the plasmon, is looked for only where the plasmon lies under 5 eV.", "At 633 nm, by axis, ε is −7.3 + 20i at 4° from c, −6.2 + 22i along b and 4.2 + 20i nearly perpendicular to the bc plane. Depending on the polarisation, the reflectance runs from 50 to 62%, a contrast of 11 points by the unrounded values.", "The absorption of a small sphere of it in water has no strong, clear peak between 0.5 and 5 eV, but rises to 91 μm² per μm³ by 5 eV. The sphere's plasmon needs ε₁ near −3.5 and a small ε₂.", "From 1.19 eV to 2.57 eV, ε₁ is negative for one polarisation and positive for another, and that is the widest of several such stretches. But to count as hyperbolic it has to be larger in size than ε₂ in both, and no such range is 0.05 eV wide. Within that stretch it comes nearest at 2.28 eV, where ε is −5.7 + 17i at 3° from c and 4.8 + 20i nearly perpendicular to the bc plane."]}, "run_times": {"this_property": ["r²SCAN single point with independent-particle optics (7 atoms, 400 k-points, 200-point k-mesh for the optics, 107 bands, k·p interpolation between the k-points): 90 s on 4 vCPUs (AMD EPYC)."]}}